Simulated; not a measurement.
{"formula": "IrCuGaAl", "space_group": "Cmme", "property": "orbital make-up of the electronic states", "method": {"name": "r²SCAN, with Löwdin's projections of the states", "program": "our DFT code", "known_error": "In our tests on 61 crystals, our DFT code and VASP agreed within 0.05 eV on a centre and 1 point on a share nine times in ten, but another choice of orbitals often changes a share by 10 to 60% of itself, and typically moves a centre by 0.1 eV, or by 0.3 for an early metal's d and 0.7 for a metal's p."}, "notes": ["Our DFT code projects the states on free atoms' orbitals, made orthogonal by Löwdin's method, and our own script averages over energy, so counts and shares are approximate.", "A shell's centre is the mean energy of the middle 80% of its filled states, over all its element's atoms, and its marks are the means around their 10% and 90% points. Its count includes its share of the bonds, so a formally empty shell has one too.", "Energies are from the Fermi level, and states are counted down to −12 eV, or −17 for Ga 4s, Ga 4p and Al 3p. A shell may have gaps between its marks, so its centre is a mean and needn't be a level. Weight in a distant band can pull a mark far out, and the centre too.", "Densities of states are of both spins, and are converged to about 5%, except beside narrow peaks and in dips. Those at the Fermi level are averaged over about 0.1 eV, so beside a steep edge they take in its tail.", "The rest of the states lies in shells that aren't named, such as most elements' outer s, or in no orbital, as between the atoms. Most metals' empty p shells aren't projected on, so their neighbours' counts and shares take in part of that weight.", "These states are calculated without spin–orbit coupling, which would split Ir 5d."], "structure": {"cell": {"a": 5.038, "b": 8.126, "c": 5.234}, "sites": [["Ir", "4g", 0, 0.25, 0.3148], ["Cu", "4a", 0.25, 0, 0], ["Ga", "4b", 0.25, 0, 0.5], ["Al", "4g", 0, 0.25, 0.8307]], "relaxed_in": "r²SCAN", "starting_structure": "a calculated one, made by putting other elements into a structure from the Materials Project or the Crystallography Open Database and relaxing it with the learned potential PET-OMat"}, "values": {"filled_shells": {"Ir 5d": {"electrons_per_atom": 8.2, "centre_eV": -3.77, "lower_mark_eV": -6.3, "upper_mark_eV": -1.9}, "Cu 3d": {"electrons_per_atom": 9.7, "centre_eV": -3.98, "lower_mark_eV": -5.3, "upper_mark_eV": -2.8}, "Ga 4s": {"electrons_per_atom": 1.0, "centre_eV": -8.4, "lower_mark_eV": -11.6, "upper_mark_eV": -3.4}, "Ga 4p": {"electrons_per_atom": 2.4, "centre_eV": -5.3, "lower_mark_eV": -9.6, "upper_mark_eV": -1.8}, "Al 3p": {"electrons_per_atom": 2.2, "centre_eV": -5.14, "lower_mark_eV": -9.5, "upper_mark_eV": -1.6}}, "states_at_the_fermi_level_per_eV_per_atom": 0.087, "mean_states_per_eV_per_atom_in_ranges_from_the_fermi_level": {"−1.5 to 0 eV": 0.17, "−0.3 to 0 eV": 0.066, "0 to 0.3 eV": 0.084, "0 to 1.5 eV": 0.28}, "shares_at_the_fermi_level_percent": {"Ir 5d": 42, "Ga 4p": 20, "Al 3p": 11, "Cu 3d": 3, "Ga 4s": 2, "the rest": 22}, "states_at_the_fermi_level_per_eV_per_atom_of_its_element": {"Ir 5d": 0.15, "Cu 3d": 0.01, "Ga 4s": 0.006, "Ga 4p": 0.07, "Al 3p": 0.039}}, "ground_state": {"method": "r²SCAN", "program": "our DFT code", "energy_above_hull_meV_per_atom": 17, "magnetic_order": "none"}, "notes_on_the_results": {"notes": ["Within 1.5 eV of the Fermi level the density of states, per eV and atom and averaged over about 0.1 eV, is highest (0.50) at +1.35 eV. Within 1.5 eV of the Fermi level it is lowest (0.041) at −0.30 eV."]}, "run_times": {"this_property": ["Our DFT code, r²SCAN single point with density of states (8 atoms, 448 k-points, 2,925-point k-mesh for the density of states): 18 s on 16 vCPUs (AMD EPYC)."]}}